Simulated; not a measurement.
{"material": "amorphous Zr₉₀Hf₁₀ oxide", "family": "amorphous high-κ oxides", "design": {"base": "Zr", "second": "Hf", "second_percent": 10, "third": null, "third_percent": 0, "fourth": null, "fourth_percent": 0, "nitrogen": 0}, "nominal_atomic_percent": {"Hf": 3.33, "O": 66.67, "Zr": 30.0}, "method": "One cell of this glass, which learned potentials quenched from the melt and DFT then relaxed. One cell's values scatter about the glass's. Springs kept the hot anions from pairing. So fast a quench leaves more disorder than a real glass has, and the composition may really crystallise or unmix. VASP then calculated the cells in r²SCAN+rVV10 at one k-point, without spin. A cell counts as relaxed if no force is over 0.15 eV/Å. A learned potential proposes how the ions follow a strain or a field, and directions in which it slides are pinned. That can leave one cell's modulus a fifth too high. The moduli are Voigt's averages, an upper bound. Neighbours are counted within 1.32 times the cation's usual distance to its three nearest anions, and their means are over the cations. The mean bond length averages each kind of bond's median. The formation energy is from the elements' crystals and molecules, whose runs had their own cutoff and k-meshes, with no correction. The electrons' responses are plain r²SCAN's. The spectrum is of independent electrons on a finer mesh, with the empty bands raised by HSE06's shift. Tauc's line is fitted where α is 30,000 to 200,000 per cm, and no gap is given where it ends well below the cells' lowest transitions. The index is at 633 nm, from ε∞ in a finite field, with that spectrum's dispersion.", "check_against_measurements": {"summary": "Against measurements on dense films and bulk glasses of oxides and oxynitrides, this method's mean error, and its root-mean-square error in a change, were: density 1% low and 5% (45 cases); Young's modulus 18% low and 21% (29 cases); index 1% high and 3% (34 cases); dielectric constant κ 3% low and 37% (76 cases); Tauc gap 13% low and 23% (31 cases, and 1 with no value). Over amorphous materials of all sorts, they were 1% high and 2% for 50 bond lengths, and 1% high and 13% for 53 coordination numbers. No formation energy or thermal conductivity was compared.", "properties": {"density": {"bar": "met", "least_change_taken_as_resolved": "12%"}, "Young's modulus": {"bar": "missed, with an error in a change of 21% (23% among films), against a bar of 11% and 64% for predicting no change", "least_change_taken_as_resolved": "26%"}, "refractive index": {"bar": "missed, with an error in a change of 4.1% among films, against a bar of 3.5% and 19% for predicting no change", "least_change_taken_as_resolved": "7%"}, "dielectric constant κ": {"bar": "missed, with an error in a change of 37% (45% among films), against a bar of 15% and 90% for predicting no change", "least_change_taken_as_resolved": "57%"}, "Tauc gap": {"bar": "missed, with an error in a change of 23%, against a bar of 9% and 39% for predicting no change", "least_change_taken_as_resolved": "26%"}, "mean bond length": {"bar": "missed, with an error in a change of 2.7% among films, against a bar of 2% and 22% for predicting no change", "least_change_taken_as_resolved": "4%"}, "mean coordination number": {"bar": "missed, with an error in a change of 13% (15% among films), against a bar of 10% and 69% for predicting no change", "least_change_taken_as_resolved": "17%"}}}, "known_limit": "In the comparison with measurements, five of nine films with much La or Zr had a calculated κ of 1.6 to 1.8 times the measured one, though two of LaLuO₃ had a third too little. So a rise in κ that comes from adding either may not be real.", "atoms_in_the_cell": {"Hf": 3, "O": 66, "Zr": 30}, "density_g_per_cm3": 5.775, "youngs_modulus_gpa": 142.131, "mean_coordination": 6.424, "mean_bond_length_angstrom": 2.131, "formation_energy_ev_per_atom": -3.664, "bulk_modulus_gpa": 132.745, "shear_modulus_gpa": 53.774, "failures": [], "structure_from_the_learned_potential": {"cubic_cell_side_angstrom": 10.765, "positions_angstrom": {"Hf": [[9.618, 2.035, 9.661], [5.996, 9.004, 1.248], [4.196, 9.259, 6.564]], "O": [[2.065, 0.406, 0.471], [1.976, 0.24, 3.852], [5.167, 8.314, 5.089], [8.387, 7.536, 4.712], [5.352, 10.165, 10.51], [10.707, 2.861, 3.126], [10.71, 9.054, 6.775], [1.815, 3.552, 4.994], [2.629, 7.913, 3.24], [4.356, 0.105, 7.884], [3.661, 7.363, 7.284], [4.703, 9.733, 2.654], [9.857, 8.764, 9.821], [0.358, 3.605, 9.41], [6.004, 4.029, 7.374], [4.62, 7.346, 1.127], [5.986, 1.896, 8.699], [2.065, 8.996, 9.245], [0.145, 6.249, 9.597], [2.618, 6.296, 10.281], [2.529, 2.25, 2.291], [10.012, 0.426, 3.997], [2.305, 9.655, 6.583], [6.428, 7.621, 2.846], [2.782, 5.081, 7.917], [5.346, 3.541, 0.186], [1.631, 1.255, 6.773], [7.665, 10.027, 4.452], [9.173, 7.469, 2.131], [0.462, 6.102, 4.606], [7.707, 9.907, 1.665], [9.273, 4.872, 3.428], [2.824, 3.901, 0.278], [10.349, 2.04, 0.789], [3.837, 5.684, 4.767], [8.283, 5.727, 9.28], [8.989, 2.943, 5.29], [6.724, 2.139, 5.742], [7.627, 2.362, 2.802], [3.823, 3.328, 6.458], [0.204, 0.306, 9.166], [4.917, 1.502, 1.645], [9.098, 5.423, 6.295], [4.571, 0.319, 5.358], [6.338, 6.45, 6.714], [0.648, 7.634, 0.894], [1.686, 5.294, 2.291], [8.309, 0.413, 9.356], [7.287, 4.826, 1.644], [0.048, 8.653, 4.245], [5.559, 5.653, 9.404], [4.534, 5.068, 2.35], [0.183, 3.754, 6.864], [10.602, 10.128, 1.738], [9.886, 0.613, 6.617], [4.576, 2.748, 3.824], [8.585, 3.306, 8.258], [8.113, 2.915, 10.722], [9.931, 5.115, 0.848], [7.536, 10.44, 6.942], [6.608, 4.869, 4.34], [2.854, 2.021, 9.0], [7.3, 7.885, 10.504], [5.889, 8.824, 7.861], [0.519, 6.463, 7.262], [8.443, 8.014, 7.444]], "Zr": [[4.33, 5.507, 0.304], [3.98, 0.664, 3.403], [10.609, 4.102, 4.821], [7.736, 6.106, 3.131], [10.146, 7.324, 5.83], [7.084, 8.582, 5.852], [2.001, 3.227, 7.384], [8.381, 0.996, 5.336], [6.316, 10.683, 8.947], [5.077, 1.874, 6.76], [3.433, 2.0, 0.358], [9.985, 4.97, 8.2], [0.888, 7.189, 2.905], [0.741, 9.507, 0.03], [2.994, 4.069, 3.52], [9.073, 3.444, 1.859], [4.448, 5.467, 6.687], [0.704, 10.514, 5.469], [0.711, 1.16, 2.374], [7.489, 4.173, 5.961], [1.102, 5.016, 0.232], [9.358, 9.895, 8.059], [4.458, 7.194, 3.31], [2.017, 7.022, 8.473], [2.207, 0.18, 8.382], [9.308, 7.034, 0.086], [6.832, 7.092, 8.665], [9.014, 9.428, 2.991], [5.943, 3.257, 2.317], [6.767, 3.754, 9.406]]}}, "structure_relaxed_by_dft": {"cubic_cell_side_angstrom": 10.756, "positions_angstrom": {"Hf": [[9.62, 2.017, 9.672], [6.001, 9.006, 1.24], [4.178, 9.257, 6.584]], "O": [[2.248, 0.351, 0.046], [1.969, 0.247, 3.903], [5.14, 8.309, 5.088], [8.349, 7.496, 4.725], [5.351, 10.177, 10.518], [10.672, 2.889, 3.158], [10.703, 9.034, 6.786], [1.793, 3.549, 4.979], [2.581, 7.91, 3.205], [4.363, 0.089, 7.921], [3.655, 7.35, 7.266], [4.671, 9.688, 2.665], [9.861, 8.741, 9.794], [0.335, 3.577, 9.423], [5.961, 4.009, 7.411], [4.631, 7.358, 1.108], [5.987, 1.89, 8.755], [2.048, 8.944, 9.201], [0.16, 6.22, 9.586], [2.622, 6.267, 10.269], [2.519, 2.123, 2.213], [9.998, 0.445, 4.0], [2.296, 9.663, 6.621], [6.42, 7.632, 2.844], [2.776, 5.072, 7.885], [5.355, 3.535, 0.211], [1.623, 1.25, 6.82], [7.678, 10.013, 4.447], [9.172, 7.47, 2.136], [0.462, 6.104, 4.623], [7.719, 9.92, 1.656], [9.269, 4.906, 3.416], [2.843, 3.878, 0.298], [10.371, 2.037, 0.81], [3.793, 5.705, 4.739], [8.281, 5.721, 9.281], [8.95, 2.952, 5.285], [6.687, 2.133, 5.781], [7.632, 2.377, 2.829], [3.843, 3.363, 6.351], [0.175, 0.3, 9.152], [4.954, 1.484, 1.664], [9.079, 5.414, 6.301], [4.557, 0.334, 5.383], [6.339, 6.411, 6.707], [0.639, 7.622, 0.874], [1.659, 5.268, 2.284], [8.3, 0.404, 9.358], [7.276, 4.833, 1.631], [0.018, 8.643, 4.236], [5.566, 5.652, 9.415], [4.533, 5.089, 2.359], [0.173, 3.739, 6.861], [10.675, 10.145, 1.728], [9.866, 0.618, 6.62], [4.53, 2.754, 3.794], [8.566, 3.284, 8.255], [8.124, 2.91, 10.732], [9.925, 5.115, 0.85], [7.504, 10.431, 6.942], [6.601, 4.826, 4.336], [2.993, 2.122, 8.886], [7.29, 7.901, 10.49], [5.871, 8.795, 7.853], [0.497, 6.447, 7.256], [8.426, 8.008, 7.432]], "Zr": [[4.332, 5.507, 0.311], [3.967, 0.654, 3.417], [10.57, 4.124, 4.84], [7.71, 6.108, 3.138], [10.113, 7.321, 5.84], [7.058, 8.573, 5.832], [2.026, 3.225, 7.292], [8.351, 1.005, 5.344], [6.323, 10.66, 8.945], [5.043, 1.894, 6.827], [3.52, 1.992, 0.3], [9.976, 4.947, 8.199], [0.834, 7.167, 2.895], [0.763, 9.489, 10.746], [2.993, 4.096, 3.514], [9.068, 3.459, 1.856], [4.431, 5.47, 6.657], [0.719, 10.504, 5.524], [0.665, 1.19, 2.464], [7.457, 4.166, 5.993], [1.11, 4.971, 0.221], [9.348, 9.883, 8.051], [4.425, 7.245, 3.297], [2.008, 6.997, 8.458], [2.248, 0.227, 8.484], [9.311, 7.023, 0.085], [6.827, 7.085, 8.652], [9.035, 9.453, 2.98], [5.943, 3.257, 2.336], [6.77, 3.755, 9.418]]}}, "run_times": ["melt and quench on the learned potential PET-MAD-S 1.6 (with VASP's single points, to correct its pressure), 6 runs (99 to 102 atoms): 4,714 to 11,367 s each on 4 vCPUs (AMD EPYC).", "r²SCAN+rVV10 relaxation in VASP, 6 runs (99 to 102 atoms): 262 to 916 s each on 16 vCPUs (AMD EPYC, Intel Xeon).", "r²SCAN response to a field in VASP, 4 runs (99 to 102 atoms): 1,298 to 2,363 s each on 16 vCPUs (AMD EPYC, Intel Xeon).", "r²SCAN+rVV10 force constants in VASP, 4 runs (99 to 102 atoms): 503 to 746 s each on 16 vCPUs (AMD EPYC).", "r²SCAN+rVV10 elastic constants in VASP, 6 runs (99 to 102 atoms): 731 to 1,259 s each on 16 vCPUs (AMD EPYC, Intel Xeon).", "HSE06 levels in VASP, 4 runs (99 to 102 atoms): 196 to 412 s each on 16 vCPUs (AMD EPYC, Intel Xeon).", "r²SCAN optical spectrum in VASP, 4 runs (99 to 102 atoms): 774 to 1,554 s each on 16 vCPUs (AMD EPYC, Intel Xeon)."]}